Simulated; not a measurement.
{"material": "CuAu(101) on Ta₂O₅(111) (B-type pentoxide structure)", "family": "metal films on oxides and halides", "design": {"metal": "CuAu(101)", "substrate": "Ta2O5(111)"}, "interface": "CuAu(101) on Ta₂O₅(111) (B-type pentoxide structure)", "metal_structure": "L1₀", "model": "A clean film on a clean face, at 0 K. It is strained to a common cell with at least six of its atoms to a layer, and never to a smaller one or a multiple of that, even where the two lattices match, so it usually meets the face at many different sites. The work of adhesion is the work to part them, or twice the metal's surface energy if that is less. The contact angle follows from it by the Young–Dupré equation.", "method": "r²SCAN+rVV10 with PAW at 450 eV, in the DFT code. The learned potential PET-MAD searched for the face's reconstruction and the film's placing, and DFT relaxed the lowest that it found, with the ceramic's lower half held and the film's outer layers rigid. There is no dipole correction. Each material's crystal and surface energy, and an insulator's band edges, were calculated once beforehand, and aren't among this design's timed runs.", "check_against_measurements": {"summary": "The work of adhesion was compared with published wetting, mostly read at second hand (Harding 1970, Ogino 1973, Li 1992, Gladkikh 2015, and others). Nearly all is of liquid drops, whose works were divided by 0.78, the median ratio of the liquids' measured tensions to the calculated surface energies. On 46 pairs, changes were 0.73 J/m² off, against 0.84 for predicting none, but changes of substrate alone were no better than predicting none, and Fe, Co and Ni on silica came out about 1 J/m² too low. So the least change is supported only for a change of metal. A single contact angle, fitted to all pairs, does better, at 0.60. Pairs that reacted in the laboratory were left out, though some are allowed here, such as Ti on MgO. The angle was not scored, and the height and the barrier are unchecked. Three pairs that were found later, on Y₂O₃ and BaTiO₃, were missed by 0.4 to 0.6 J/m², and leave those figures nearly as they are. Only 16 of the listed crystals were compared, so the rest are unchecked, as are films of Sb, Bi and compounds.", "properties": {"work of adhesion": {"bar": "missed, with an error in a change of 0.73 J/m² where at most 0.45 was allowed, and 73% of signs right where 80% were needed", "least_change_taken_as_resolved": "0.8 J/m²"}}, "failed": {"a work of adhesion's change between two substrates": "an error in a change of 0.68 J/m², against a bar of 0.45 and 0.60 for predicting no change"}}, "warnings": ["There is no Hubbard U, and no spin unless the metal is a magnet, so electrons that pass to the oxide's cations are poorly described.", "The film is perfectly ordered, and none of its elements is let gather at a face. Its contact angle is only formal."], "work_of_adhesion_J_per_m2": 0.7, "work_to_part_J_per_m2": 0.7, "work_to_part_before_sides_relax_J_per_m2": 1.08, "work_to_part_by_PET_MAD_J_per_m2": 0.29, "given_back_as_sides_relax_J_per_m2": {"film": 0.07, "ceramic": 0.31}, "contact_angle_degrees": 120, "metal_surface_energy_J_per_m2": 1.41, "ceramic_surface_energy_mean_of_both_faces_J_per_m2": 1.17, "first_layer_above_highest_ceramic_atom_angstrom": 1.93, "first_layer_to_nearest_ceramic_atom": {"Au–O": {"least_angstrom": 2.42, "mean_angstrom": 2.93, "film_atoms": 8, "film_atoms_near_the_least": 2, "near_means_within_angstrom": 0.35}, "Au–Ta": {"least_angstrom": 2.89, "mean_angstrom": 3.58, "film_atoms": 8, "film_atoms_near_the_least": 1, "near_means_within_angstrom": 0.35}, "Cu–O": {"least_angstrom": 1.94, "mean_angstrom": 2.68, "film_atoms": 8, "film_atoms_near_the_least": 3, "near_means_within_angstrom": 0.35}, "Cu–Ta": {"least_angstrom": 2.99, "mean_angstrom": 3.46, "film_atoms": 8, "film_atoms_near_the_least": 5, "near_means_within_angstrom": 0.35}}, "in_the_top_angstrom_of_a_cell_of_the_bare_face": "5 O and 2 Ta", "area_angstrom2": 100.1, "film_principal_strains": [0.0051, -0.0352], "angle_as_laid_between_film_shortest_in_plane_bond_and_face_shortest_repeat_degrees": 20.1, "k_mesh": [3, 3, 1], "electron_barrier_with_HSE06_edges_eV": 1.33, "ceramic_HSE06_gap_on_its_mesh_eV": 4.79, "barrier_range_over_the_middle_atoms_eV": 0.42, "barrier_definition": "The bulk's HSE06 conduction edge, lined up on the electrostatic potential at the slab's middle atoms, less the slab's r²SCAN+rVV10 Fermi level. The range is the span of those atoms' line-ups. That span is between single sites of a thin, relaxed slab, and isn't the mean's error. In 173 test designs the innermost atoms alone moved the mean by at most about 0.25 eV.", "bulk_HSE06_and_r2SCAN_edges_seconds_on_16_CPUs": 100, "crystals": ["Ta₂O₅ is indexed in C2/c, with a = 12.782 Å, b = 4.846 Å, c = 5.512 Å, β = 104.2°, as DFT relaxed it. It started from the Crystallography Open Database's entry 1528678, of Nb2O5, which PET-MAD relaxed first.", "CuAu is indexed in P4/mmm, with a = 2.845 Å, c = 3.533 Å, as DFT relaxed it. It started from the Crystallography Open Database's entry 9004223, which PET-MAD relaxed first."], "structure_relaxed_by_PET_MAD": {"cell_angstrom": [[6.382, 7.325, 0.0], [-7.287, 7.325, 0.0], [0.0, 0.0, 29.367]], "elements": ["O", "O", "O", "O", "O", "O", "Ta", "Ta", "O", "O", "Ta", "Ta", "O", "O", "O", "O", "Ta", "Ta", "O", "O", "Ta", "Ta", "O", "O", "O", "O", "O", "O", "O", "O", "O", "O", "O", "O", "Ta", "Ta", "O", "O", "Ta", "Ta", "O", "O", "O", "O", "Ta", "Ta", "O", "O", "Ta", "Ta", "O", "O", "O", "O", "O", "O", "O", "O", "O", "O", "O", "O", "Ta", "Ta", "O", "O", "Ta", "Ta", "O", "O", "O", "O", "Ta", "Ta", "O", "O", "Ta", "Ta", "O", "O", "O", "O", "O", "O", "Cu", "Cu", "Cu", "Cu", "Cu", "Cu", "Cu", "Cu", "Au", "Au", "Au", "Au", "Au", "Au", "Au", "Au", "Cu", "Cu", "Cu", "Cu", "Cu", "Cu", "Cu", "Cu", "Au", "Au", "Au", "Au", "Au", "Au", "Au", "Au", "Cu", "Cu", "Cu", "Cu", "Cu", "Cu", "Cu", "Cu", "Au", "Au", "Au", "Au", "Au", "Au", "Au", "Au", "Cu", "Cu", "Cu", "Cu", "Cu", "Cu", "Cu", "Cu", "Au", "Au", "Au", "Au", "Au", "Au", "Au", "Au"], "positions_angstrom": [[-4.645, 8.37, 5.5], [2.19, 8.37, 5.5], [0.061, 6.979, 5.936], [-6.774, 6.979, 5.936], [0.587, 2.85, 6.247], [0.134, 10.175, 6.247], [-4.797, 9.995, 6.421], [2.038, 9.995, 6.421], [-2.813, 10.106, 6.409], [-2.36, 2.781, 6.409], [2.071, 6.576, 6.381], [-4.764, 6.576, 6.381], [2.413, 4.797, 5.952], [-4.421, 4.797, 5.952], [-1.481, 12.278, 7.202], [-1.029, 4.953, 7.202], [-1.327, 10.454, 7.468], [-0.874, 3.128, 7.468], [3.934, 6.97, 7.013], [-2.901, 6.97, 7.013], [5.79, 6.835, 7.433], [-1.045, 6.835, 7.433], [1.188, 6.394, 7.989], [-5.647, 6.394, 7.989], [-4.906, 9.376, 8.139], [1.929, 9.376, 8.139], [-0.65, 8.605, 8.318], [-0.198, 1.28, 8.318], [0.588, 3.772, 9.036], [0.135, 11.097, 9.036], [-2.442, 10.436, 9.109], [-1.99, 3.111, 9.109], [-1.509, 13.452, 9.492], [-1.056, 6.126, 9.492], [1.007, 5.528, 9.813], [0.554, 12.854, 9.813], [2.915, 5.445, 9.83], [-3.92, 5.445, 9.83], [1.219, 1.891, 9.84], [0.767, 9.217, 9.84], [-5.733, 7.46, 10.263], [1.102, 7.46, 10.263], [-2.856, 8.036, 10.404], [3.978, 8.036, 10.404], [4.34, 6.287, 10.796], [-2.487, 6.277, 10.795], [-4.657, 9.988, 10.86], [2.137, 10.069, 10.831], [-2.716, 9.972, 10.837], [-2.34, 2.683, 10.82], [-0.713, 9.405, 11.153], [-0.274, 2.075, 11.17], [0.654, 5.056, 11.571], [0.198, 12.368, 11.574], [-2.358, 11.714, 11.675], [-1.892, 4.399, 11.649], [5.704, 6.891, 12.354], [-1.154, 6.886, 12.351], [3.102, 6.206, 12.443], [-3.717, 6.028, 12.448], [-2.807, 9.119, 12.917], [3.954, 9.135, 12.67], [-0.613, 8.617, 13.263], [-0.378, 1.372, 13.148], [-5.786, 8.53, 13.548], [1.302, 8.539, 13.419], [-0.913, 12.326, 13.198], [-0.485, 5.068, 13.195], [-0.234, 3.257, 13.534], [-0.677, 10.525, 13.607], [-4.531, 10.945, 14.299], [2.524, 10.821, 14.358], [-4.125, 9.096, 14.222], [2.958, 9.002, 14.256], [0.944, 5.65, 14.226], [0.536, 12.897, 14.28], [2.944, 5.569, 14.127], [-3.865, 5.512, 14.164], [-2.427, 12.65, 14.372], [-1.938, 5.298, 14.544], [-1.046, 8.123, 14.934], [4.984, 8.532, 14.725], [-3.806, 7.301, 14.884], [2.87, 7.193, 15.163], [5.186, 15.309, 16.865], [-0.571, 10.68, 17.137], [1.463, 18.86, 17.174], [0.097, 13.353, 17.138], [-4.223, 14.329, 17.144], [0.803, 16.18, 17.174], [-3.508, 17.079, 17.147], [4.471, 12.483, 16.723], [1.288, 8.906, 17.139], [1.964, 11.595, 17.154], [-2.402, 12.454, 17.13], [2.609, 14.304, 17.291], [-1.667, 15.23, 17.162], [3.25, 17.053, 16.939], [-1.026, 17.986, 17.135], [-0.342, 20.716, 17.16], [7.299, 14.782, 19.385], [1.601, 10.208, 19.425], [3.636, 18.41, 19.349], [2.274, 12.944, 19.445], [-2.051, 13.868, 19.364], [2.975, 15.739, 19.419], [-1.372, 16.62, 19.397], [-0.672, 19.381, 19.406], [5.45, 16.583, 19.328], [-0.253, 12.017, 19.419], [1.835, 20.287, 19.392], [0.446, 14.78, 19.404], [-3.878, 15.711, 19.408], [1.123, 17.536, 19.447], [4.117, 11.166, 19.352], [4.782, 13.881, 19.195], [4.879, 15.308, 21.651], [-0.819, 10.73, 21.651], [1.235, 18.971, 21.651], [-0.134, 13.477, 21.651], [-4.462, 14.393, 21.651], [0.55, 16.224, 21.651], [3.51, 9.814, 21.651], [4.194, 12.561, 21.651], [1.003, 8.899, 21.651], [1.688, 11.646, 21.651], [-2.641, 12.561, 21.651], [2.372, 14.393, 21.651], [-1.956, 15.308, 21.651], [3.057, 17.14, 21.651], [-1.272, 18.055, 21.651], [6.7, 13.477, 21.651], [6.582, 14.948, 23.867], [0.884, 10.37, 23.867], [2.938, 18.611, 23.867], [1.569, 13.117, 23.867], [-2.76, 14.032, 23.867], [2.253, 15.864, 23.867], [-2.075, 16.78, 23.867], [5.897, 12.201, 23.867], [4.76, 16.78, 23.867], [-0.938, 12.201, 23.867], [1.116, 20.442, 23.867], [-0.253, 14.948, 23.867], [2.706, 8.538, 23.867], [0.431, 17.695, 23.867], [3.391, 11.286, 23.867], [4.075, 14.032, 23.867]]}, "structure_relaxed_by_DFT": {"cell_angstrom": [[6.382, 7.325, 0.0], [-7.287, 7.325, 0.0], [0.0, 0.0, 29.367]], "elements": ["O", "O", "O", "O", "O", "O", "Ta", "Ta", "O", "O", "Ta", "Ta", "O", "O", "O", "O", "Ta", "Ta", "O", "O", "Ta", "Ta", "O", "O", "O", "O", "O", "O", "O", "O", "O", "O", "O", "O", "Ta", "Ta", "O", "O", "Ta", "Ta", "O", "O", "O", "O", "Ta", "Ta", "O", "O", "Ta", "Ta", "O", "O", "O", "O", "O", "O", "O", "O", "O", "O", "O", "O", "Ta", "Ta", "O", "O", "Ta", "Ta", "O", "O", "O", "O", "Ta", "Ta", "O", "O", "Ta", "Ta", "O", "O", "O", "O", "O", "O", "Cu", "Cu", "Cu", "Cu", "Cu", "Cu", "Cu", "Cu", "Au", "Au", "Au", "Au", "Au", "Au", "Au", "Au", "Cu", "Cu", "Cu", "Cu", "Cu", "Cu", "Cu", "Cu", "Au", "Au", "Au", "Au", "Au", "Au", "Au", "Au", "Cu", "Cu", "Cu", "Cu", "Cu", "Cu", "Cu", "Cu", "Au", "Au", "Au", "Au", "Au", "Au", "Au", "Au", "Cu", "Cu", "Cu", "Cu", "Cu", "Cu", "Cu", "Cu", "Au", "Au", "Au", "Au", "Au", "Au", "Au", "Au"], "positions_angstrom": [[-4.645, 8.37, 5.5], [2.19, 8.37, 5.5], [0.061, 6.979, 5.936], [-6.774, 6.979, 5.936], [0.587, 2.85, 6.247], [0.134, 10.175, 6.247], [-4.797, 9.995, 6.421], [2.038, 9.995, 6.421], [-2.813, 10.106, 6.409], [-2.36, 2.781, 6.409], [2.071, 6.576, 6.381], [-4.764, 6.576, 6.381], [2.413, 4.797, 5.952], [-4.421, 4.797, 5.952], [-1.481, 12.278, 7.202], [-1.029, 4.953, 7.202], [-1.327, 10.454, 7.468], [-0.874, 3.128, 7.468], [3.934, 6.97, 7.013], [-2.901, 6.97, 7.013], [5.79, 6.835, 7.433], [-1.045, 6.835, 7.433], [1.188, 6.394, 7.989], [-5.647, 6.394, 7.989], [-4.906, 9.376, 8.139], [1.929, 9.376, 8.139], [-0.65, 8.605, 8.318], [-0.198, 1.28, 8.318], [0.588, 3.772, 9.036], [0.135, 11.097, 9.036], [-2.442, 10.436, 9.109], [-1.99, 3.111, 9.109], [-1.509, 13.452, 9.492], [-1.056, 6.126, 9.492], [1.007, 5.528, 9.813], [0.554, 12.854, 9.813], [2.915, 5.445, 9.83], [-3.92, 5.445, 9.83], [1.219, 1.891, 9.84], [0.767, 9.217, 9.84], [-5.733, 7.46, 10.263], [1.102, 7.46, 10.263], [-2.856, 8.036, 10.404], [3.978, 8.036, 10.404], [4.339, 6.289, 10.81], [-2.494, 6.279, 10.813], [-4.658, 9.991, 10.856], [2.139, 10.07, 10.823], [-2.715, 9.97, 10.851], [-2.334, 2.68, 10.832], [-0.708, 9.423, 11.126], [-0.263, 2.081, 11.152], [0.654, 5.061, 11.56], [0.198, 12.371, 11.564], [-2.358, 11.72, 11.657], [-1.887, 4.404, 11.629], [5.708, 6.893, 12.324], [-1.146, 6.894, 12.329], [3.091, 6.232, 12.417], [-3.725, 6.053, 12.422], [-2.767, 9.145, 12.898], [3.98, 9.172, 12.683], [-0.618, 8.621, 13.261], [-0.369, 1.367, 13.167], [-5.796, 8.536, 13.597], [1.302, 8.556, 13.398], [-0.911, 12.337, 13.202], [-0.487, 5.068, 13.201], [-0.235, 3.264, 13.526], [-0.655, 10.54, 13.604], [-4.553, 10.963, 14.183], [2.485, 10.856, 14.276], [-4.109, 9.124, 14.221], [2.94, 9.027, 14.266], [0.932, 5.678, 14.208], [0.511, 12.95, 14.275], [2.935, 5.574, 14.097], [-3.882, 5.526, 14.149], [-2.434, 12.666, 14.334], [-1.951, 5.312, 14.5], [-1.025, 8.113, 14.915], [4.997, 8.497, 14.71], [-3.781, 7.314, 14.842], [2.863, 7.205, 15.107], [5.189, 15.313, 16.84], [-0.576, 10.678, 17.026], [1.468, 18.88, 17.08], [0.108, 13.372, 17.033], [-4.222, 14.32, 17.067], [0.823, 16.18, 17.08], [-3.504, 17.1, 17.031], [4.465, 12.454, 16.69], [1.31, 8.908, 17.106], [1.958, 11.598, 17.1], [-2.393, 12.474, 17.099], [2.641, 14.293, 17.238], [-1.661, 15.242, 17.126], [3.255, 17.075, 16.865], [-1.005, 17.993, 17.093], [-0.344, 20.723, 17.138], [7.368, 14.774, 19.341], [1.67, 10.202, 19.38], [3.697, 18.379, 19.298], [2.336, 12.924, 19.382], [-1.984, 13.858, 19.323], [3.041, 15.736, 19.344], [-1.307, 16.604, 19.344], [-0.61, 19.368, 19.36], [5.519, 16.573, 19.238], [-0.197, 12.002, 19.315], [1.896, 20.266, 19.304], [0.507, 14.768, 19.306], [-3.816, 15.698, 19.309], [1.174, 17.522, 19.356], [4.175, 11.143, 19.267], [4.828, 13.867, 19.148], [4.848, 15.31, 21.56], [-0.849, 10.732, 21.56], [1.204, 18.973, 21.56], [-0.165, 13.479, 21.56], [-4.493, 14.394, 21.56], [0.52, 16.226, 21.56], [3.479, 9.816, 21.56], [4.163, 12.563, 21.56], [0.972, 8.9, 21.56], [1.657, 11.647, 21.56], [-2.671, 12.563, 21.56], [2.342, 14.394, 21.56], [-1.987, 15.31, 21.56], [3.026, 17.141, 21.56], [-1.302, 18.057, 21.56], [6.67, 13.479, 21.56], [6.551, 14.95, 23.776], [0.854, 10.371, 23.776], [2.907, 18.612, 23.776], [1.538, 13.118, 23.776], [-2.79, 14.034, 23.776], [2.223, 15.865, 23.776], [-2.106, 16.781, 23.776], [5.866, 12.203, 23.776], [4.729, 16.781, 23.776], [-0.968, 12.203, 23.776], [1.085, 20.444, 23.776], [-0.284, 14.95, 23.776], [2.675, 8.54, 23.776], [0.401, 17.697, 23.776], [3.36, 11.287, 23.776], [4.044, 14.034, 23.776]]}, "run_times": ["search of a film's placings with PET-MAD (148 atoms): 228 s on 16 vCPUs (AMD EPYC).", "r²SCAN+rVV10 relaxation of a slab, 5 runs (64 to 148 atoms): 92 to 914 s each on 16 vCPUs (AMD EPYC, Intel Xeon).", "r²SCAN+rVV10 levels of a slab (148 atoms): 234 s on 16 vCPUs (AMD EPYC)."]}